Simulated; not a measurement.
{"formula": "ZrGeTe3Se", "space_group": "Cmc2_1", "property": "band gap", "method": {"name": "HSE06, without phonons or spin–orbit coupling, but for the values that name the coupling", "program": "dft"}, "notes": ["The change that spin–orbit coupling makes to the gap is from HSE06 made self-consistent with it.", "In our tests on 16 gaps under 4 eV, HSE06 with the coupling was 0.2 eV narrower than measured on average, and it can be 1 eV narrower in an ionic crystal.", "Coordinates of k are in the reciprocal axes of the conventional cell."], "structure": {"cell": {"a": 3.949, "b": 16.82, "c": 10.538}, "sites": [["Zr", "4a", 0, 0.1559, 0], ["Ge", "4a", 0, 0.275, 0.1925], ["Te", "4a", 0, 0.1196, 0.7156], ["Te", "4a", 0, 0.3918, 0.7002], ["Te", "4a", 0, 0.4756, 0.4779], ["Se", "4a", 0, 0.2392, 0.4211]], "relaxed_in": "r²SCAN+rVV10", "starting_structure": "a calculated one from the Open Quantum Materials Database"}, "values": {"band_gap_eV": 0.93, "gap_type": "indirect", "valence_top_at": "zone-boundary point k = (0, 1, 0)", "conduction_bottom_at": "zone-boundary point k = (0, 0, 0.5)", "least_direct_gap_eV": 1.07, "least_direct_gap_at": "zone-boundary point k = (0, 1, 0)", "band_gap_with_spin_orbit_eV": 0.85, "least_direct_gap_with_spin_orbit_eV": 0.99}, "ground_state": {"method": "r²SCAN+rVV10", "program": "dft", "energy_above_hull_meV_per_atom": 6, "band_gap_eV": 0.61, "band_gap_with_spin_orbit_eV": 0.55, "magnetic_order": "none"}, "notes_on_the_results": {"on_the_method": {"known_error": "In our tests on 27 semiconductors to which it gave under 1 eV, HSE06 missed the measured gap by 0.2 eV on average."}}, "run_times": {"this_property": ["HSE06 single point with band energies, 2 runs (12 atoms): 22 s (10 k-points, bands at 2 k-points) and 86 s (81 k-points, bands at 5 k-points) on 16 vCPUs (AMD EPYC).", "HSE06+SOC single point with band energies (12 atoms, 10 k-points, bands at 2 k-points): 1.9 min on 32 vCPUs (AMD EPYC).", "Together these used 90 vCPU-minutes."]}}